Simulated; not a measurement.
{"formula": "CsPbCrCl6", "space_group": "P312", "property": "electric field gradients and quadrupole couplings", "method": {"name": "r²SCAN+U+rVV10 (U = 1 eV on Cr)", "program": "dft", "known_error": "In our tests on 74 crystals, none a known magnet or with a U, 83 quadrupole couplings lay typically 10% from the measured ones, but small ones can be far off, and in four salts with nearly degenerate d orbitals Fe's Mössbauer splittings were mostly 1.6 to 3 times too large."}, "notes": ["The gradients are for atoms at rest. Vzz is the tensor's principal value of largest size. A coupling is the size of eQVzz/h, for the isotope's tabulated quadrupole moment Q (Stone, IAEA, INDC(NDS)-0833, 2021).", "Spin–orbit coupling is left out, which can move the gradients at and beside Pb. In our tests it moved some heavy elements' by next to nothing, and Bi's in Bi₂Se₃ by over half.", "We haven't compared a gradient at Pb with measurement, so the known error doesn't cover it.", "The gradients are those of the magnetic state, whose order, uneven filling of the orbitals or slight distortion can give a site a gradient or an asymmetry that the structure's symmetry forbids. Where it makes a site's atoms differ, the largest is given. An NQR line leaves out the hyperfine field of that order, which would split it.", "The remaining notes are on the crystal's structure and ground state.", "In our tests on five chlorides and bromides, the gap in r²SCAN with a U was up to 1.5 eV too narrow.", "r²SCAN+U+rVV10 can choose the wrong magnetic order, or give one to a crystal that really has none."], "structure": {"cell": {"a": 6.936, "c": 7.329}, "sites": [["Cs", "1a", 0, 0, 0], ["Pb", "1d", "1/3", "2/3", 0.5], ["Cr", "1f", "2/3", "1/3", 0.5], ["Cl", "6l", 0.3938, 0.0552, 0.6909]], "relaxed_in": "r²SCAN+U+rVV10 (U = 1 eV on Cr)", "starting_structure": "a calculated one from the Alexandria database"}, "values": {"sites": {"Cs": {"Vzz_1e21_V_per_m2": -5.03, "asymmetry": 0.0, "isotope": "133Cs", "quadrupole_coupling_size_MHz": 0.417, "highest_NQR_line_MHz": 0.089}, "Pb": {"Vzz_1e21_V_per_m2": 10.4, "asymmetry": 0.01}, "Cr": {"Vzz_1e21_V_per_m2": 0.013, "asymmetry": 0.07, "isotope": "53Cr", "quadrupole_coupling_size_MHz": 0.046, "highest_NQR_line_MHz": 0.023}, "Cl": {"Vzz_1e21_V_per_m2": 10.3, "asymmetry": 0.74, "Vzz_axis": "towards a neighbouring Cr", "isotope": "35Cl", "quadrupole_coupling_size_MHz": 20.4, "highest_NQR_line_MHz": 11.1}}}, "ground_state": {"method": "r²SCAN+U+rVV10", "program": "dft", "energy_above_hull_meV_per_atom": 86, "magnetic_order": "antiferromagnetic"}, "notes_on_the_results": {"notes": ["By Löwdin's projections, Cl's p orbital along the axis of Vzz holds 1.72 electrons, and the two across it 1.87 each on average. These counts move charge from anions to cations, so they compare only between sites with like neighbours, and to about 0.03 electron. In our tests an imbalance of under 0.2 electron followed the gradient poorly."]}, "run_times": {"this_property": ["r²SCAN+U+rVV10 single point with electric field gradients (18 atoms, 96 k-points, spin-polarised): 1.8 min on 16 vCPUs (Intel Xeon).", "r²SCAN+U+rVV10 single point (18 atoms, 96 k-points, spin-polarised): 87 s on 16 vCPUs (Intel Xeon).", "Together these used 51 vCPU-minutes."]}}